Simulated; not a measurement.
{"formula": "LiScO2", "space_group": "I4_1/amd", "property": "point defect", "of": {"defect": "Pr on Li's site"}, "method": {"name": "r²SCAN supercell at one k-point, searched from several starting structures in PBEsol, corrected for its size, and set against HSE06's band edges, with the 4f electrons of Pr held in the core, as many as Pr³⁺ has", "program": "VASP 6.6.1, with our DFT code for the band edges and the permittivity, and pydefect 0.10.1 for the correction", "known_error": "This sort of defect wasn't checked systematically, but donors' levels deeper than 0.1 eV were 0.4 eV from measured ones on average, and anion vacancies' 0.6 eV; any level at which the 4f shell of Pr gains or loses an electron is missing, and so is any charge that needs one; formation energies were 0.5 eV off for Schottky and Frenkel pairs, nearly all in halides, and a like calculation of neutral oxygen vacancies was 0.8 eV off."}, "notes": ["Charges from +2 to −4 were calculated, in a supercell of 96 atoms whose images lie 10.0 Å apart. There, at one mean-value k-point, away from Γ, VASP relaxed 29 defect structures with PBEsol, and then, with r²SCAN, the best at each charge that the defect held. A relaxation stops, often at its first step in the second functional, once it is predicted to gain under 4 meV more in the first or 8 meV in the second, and that gain is counted. One that runs out of steps may have up to 50 meV left. The size correction (after Kumagai and Oba) uses a static permittivity of 17 to 35 by axis.", "The competing phases have Pr only as trivalent, so a real phase with another valence could raise the defect's least cost.", "The remaining notes are on the crystal's structure and ground state.", "The gap in r²SCAN is typically 20 to 30% too narrow, by our tests."], "caution": "Some of these results are doubtful; see the notes after them.", "structure": {"origin_choice": 2, "cell": {"a": 4.18, "c": 9.277}, "sites": [["Li", "4a", 0, 0.75, 0.125], ["Sc", "4b", 0, 0.25, 0.375], ["O", "8e", 0, 0.25, 0.1461]], "relaxed_in": "r²SCAN", "starting_structure": "a calculated one from the Materials Project"}, "values": {"host_band_gap_eV": 5.75, "stable_charges": [2, 1, 0, -1, -2, -3, -4], "transition_levels": [{"charges": "+2/+1", "above_valence_band_eV": 4.49, "below_conduction_band_eV": 1.26}, {"charges": "+1/0", "above_valence_band_eV": 4.86, "below_conduction_band_eV": 0.9}, {"charges": "0/-1", "above_valence_band_eV": 5.18, "below_conduction_band_eV": 0.58}, {"charges": "-1/-2", "above_valence_band_eV": 5.38, "below_conduction_band_eV": 0.37}, {"charges": "-2/-3", "above_valence_band_eV": 5.58, "below_conduction_band_eV": 0.17}, {"charges": "-3/-4", "above_valence_band_eV": 5.68, "below_conduction_band_eV": 0.07}], "formation_energy_with_fermi_level_at_valence_band_top_eV": {"+2": -6.06, "+1": -1.56, "0": 3.29, "-1": 8.47, "-2": 13.85, "-3": 19.43, "-4": 25.11}, "formation_energy_with_fermi_level_in_mid_gap_eV": -0.3, "growth_for_these_energies": {"favours_the_defect": "most", "chemical_potentials_from_elements_at_0_K_eV": {"Pr": 0.0, "Li": -0.28}, "in_equilibrium_with": ["elemental Pr", "solid Sc₂O₃ from the Materials Project", "solid PrScO₃ from the Materials Project"]}, "unpaired_electrons_outside_4f_shells": {"+2": 0, "+1": 1, "0": null, "-1": 1, "-2": null, "-3": 1, "-4": 0}, "capture_of_a_carrier": {"charge_before": 1, "captures": "hole", "zero_phonon_line_eV": 4.49, "relaxation_energy_eV": 0.73, "mean_phonon_energy_meV": 72, "huang_rhys_factor": 10.1, "classical_barrier_to_nonradiative_capture_eV": 4.86, "emission_peak_if_radiative_eV": 3.76, "emission_width_at_300_K_eV": 0.57}}, "ground_state": {"method": "r²SCAN", "program": "our DFT code", "energy_above_hull_meV_per_atom": 0, "magnetic_order": "none"}, "notes_on_the_results": {"notes": ["Aligned by the mean electrostatic potential, HSE06's valence-band top lies 0.72 eV below r²SCAN's, and its conduction-band bottom 0.49 eV above r²SCAN's, whose gap is 4.55 eV with the supercell's settings. Unless it is said below, a deep level stays put while those edges move, so its depth changes by that edge's shift.", "At a charge of +2, it has 6 O at 2.29 to 2.46 Å, where Li had 6 O at 2.10 to 2.52 Å. At a charge of +1, with one unpaired electron and 61% of the atoms' spin on one Pr and two Sc, it has 6 O at 2.33 to 2.46 Å, where Li had 6 O at 2.10 to 2.52 Å. At a charge of 0, it has 6 O at 2.37 to 2.46 Å, where Li had 6 O at 2.10 to 2.52 Å. At a charge of −1, with one unpaired electron and 68% of the atoms' spin on one Pr and two Sc, it has 6 O at 2.37 to 2.58 Å, where Li had 6 O at 2.10 to 2.52 Å. At a charge of −2, it has 6 O at 2.37 to 2.63 Å, where Li had 6 O at 2.10 to 2.52 Å.", "At a charge of +1 the defect can capture a hole from the valence-band top, which frees 4.49 eV. The atoms then move, by 1.0 amu^½ Å in mass-weighted distance, and give 0.73 eV to phonons, so the emission peaks at 3.76 eV. Of that relaxation, 0.36 eV is the correction for the cell's size, mostly for the ions' polarisation beyond it. The motion and its forces are only those within the cell. By the forces that set off that motion, the phonons' mean energy is 72 meV, and so the Huang–Rhys factor is 10. That makes the band 0.54 eV wide at half its height in the cold, and 0.57 eV at 300 K. The two states' parabolas cross 4.9 eV up, which is the classical barrier to capture without light. Any error in HSE06's gap passes into these energies. Stiff modes rule the phonons' mean energy, so the Huang–Rhys factor is a lower bound. This isn't the light of a transition within Pr's own d or f shells, which wasn't calculated. The hole is taken from its band's edge, though by this method it first traps itself in this crystal, by 0.43 eV, which would lower the zero-phonon line by as much. In our tests in GaN, this method's emission peaks were 0.15 to 0.9 eV too low.", "The spin isn't settled, since with two unpaired electrons the charge of 0 lies only about 0.11 eV higher than with none; and with two unpaired electrons the charge of −2 lies only about 0.03 eV higher than with none. The 4f electrons of Pr are held in the core, so any band edge, level or trapping that they would bring is left out. That near the conduction-band bottom, and at so high a charge, (−2/−3) and (−3/−4) may not lie in the gap at all, given the error of the correction for the cell's size.", "O₂ is taken as no richer than at 1000 K and 1 bar, and all else is at 0 K. With the Fermi level less than 3.03 eV above the valence-band top its energy is below zero, so it would form until it had pushed the Fermi level back.", "The level (−1/−2) lies inside r²SCAN's own conduction band, and would leave the gap if it moved with that edge to HSE06's. The level (−2/−3) lies inside r²SCAN's own conduction band, and would leave the gap if it moved with that edge to HSE06's. The level (−3/−4) lies inside r²SCAN's own conduction band, and would leave the gap if it moved with that edge to HSE06's. By this method, the last electron at a charge of −3 and −4 is bound hardly more deeply, if at all, than one that traps itself in the perfect crystal, which gains 0.19 eV with its self-interaction avoided. So it may belong or pass to the host, and those charges may not be stable. The charges −1, −2 and −3 are stable by 0.10 eV at most, which is within this method's error, so they may not all be stable. Its structure at a charge of −3 and −4 isn't described here, and may differ by bonds that are broken or made. Each charge's spin was chosen at a k-point that splits degenerate levels, and in PBEsol unless another came close there, so a higher one may be the true one. Only the nearest neighbours are listed, so longer bonds may be left out. HSE06 often makes so wide a gap too narrow, by a few tenths of an eV or, in the widest, by over 2 eV, so levels may lie further from one edge or both than is given, and one just inside the true gap may be missed. The edges' error also passes into the formation energies of charged states, and of those with a shallow or localised carrier.", "The remaining notes are on the crystal's structure and ground state.", "Learned potentials relaxed some other structures of this formula and put them higher, and DFT didn't calculate them, so one may still be lower."]}, "run_times": {"this_property": ["Our DFT code, r²SCAN single point (8 atoms, 128 k-points): 4 s on 4 vCPUs (Intel Xeon 6975P-C).", "Our DFT code, HSE06 single point with band energies (8 atoms, 75 k-points, bands at 2 k-points): 14 s on 16 vCPUs (Intel Xeon).", "Our DFT code, r²SCAN single point with band energies (8 atoms, 245 k-points, bands at 4 k-points): 10 s on 4 vCPUs (Intel Xeon).", "Our DFT code, r²SCAN DFPT Γ-point phonons, permittivity and Born charges with their ground state (8 atoms, 128 k-points, further k-points of its own for the field's response): 22 s on 4 vCPUs (AMD EPYC).", "pydefect, finite-size charge corrections, 33 runs: 1 to 4 s each on 4 vCPUs (AMD EPYC), summing to 95 s.", "Its runs, timed or not, include those on the perfect crystal, and any on an element, but not those behind its hull of competing phases."]}}